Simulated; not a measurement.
{"formula": "Li2SeO4·H2O", "space_group": "P2_1", "property": "electric field gradients and quadrupole couplings", "method": {"name": "r²SCAN", "program": "dft", "known_error": "In our tests on 74 crystals, 83 quadrupole couplings of various elements lay typically 10% from the measured ones, and within 25% four times in five, though small ones can be far off."}, "notes": ["The gradients are for atoms at rest. Vzz is the tensor's principal value of largest size. A coupling is the size of eQVzz/h, for the isotope's tabulated quadrupole moment Q (Stone, IAEA, INDC(NDS)-0833, 2021). A site's number counts its element's sites in the structure's order.", "Our tests had no ²H. Where water or a CH₃, NH₃ or NH₄ group turns, a measured coupling is an average, and can be far smaller.", "The remaining notes are on the crystal's structure and ground state.", "The gap in r²SCAN is typically 20 to 30% too narrow, by our tests."], "caution": "Some of these results are doubtful; see the notes after them.", "structure": {"cell": {"a": 5.588, "b": 4.98, "c": 8.411, "beta": 107.28}, "sites": [["Li", "2a", 0.0607, 0, 0.3975], ["Li", "2a", 0.1843, 0.5114, 0.003], ["H", "2a", 0.4574, 0.8762, 0.3215], ["H", "2a", 0.5086, 0.115, 0.4509], ["Se", "2a", 0.2175, 0.012, 0.7924], ["O", "2a", 0.0542, 0.1336, 0.6107], ["O", "2a", 0.109, 0.1399, 0.9379], ["O", "2a", 0.1795, 0.6835, 0.7894], ["O", "2a", 0.4085, 0.9549, 0.4133], ["O", "2a", 0.4884, 0.5957, 0.1738]], "relaxed_in": "r²SCAN", "starting_structure": "a measured one from the Crystallography Open Database"}, "values": {"sites": {"Li1": {"Vzz_1e21_V_per_m2": -0.064, "asymmetry": 0.35, "Vzz_axis": "towards a neighbouring O", "isotope": "7Li", "quadrupole_coupling_size_MHz": 0.062, "highest_NQR_line_MHz": 0.032}, "Li2": {"Vzz_1e21_V_per_m2": -0.058, "asymmetry": 0.41, "Vzz_axis": "at 18° to its shortest bond (to O)", "isotope": "7Li", "quadrupole_coupling_size_MHz": 0.056, "highest_NQR_line_MHz": 0.029}, "H1": {"Vzz_1e21_V_per_m2": 3.71, "asymmetry": 0.11, "isotope": "2H", "quadrupole_coupling_size_MHz": 0.256, "highest_NQR_line_MHz": 0.199}, "H2": {"Vzz_1e21_V_per_m2": 3.88, "asymmetry": 0.11, "isotope": "2H", "quadrupole_coupling_size_MHz": 0.268, "highest_NQR_line_MHz": 0.208}, "Se": {"Vzz_1e21_V_per_m2": -1.51, "asymmetry": 0.2}, "O1": {"Vzz_1e21_V_per_m2": 17.1, "asymmetry": 0.09, "isotope": "17O", "quadrupole_coupling_size_MHz": 10.6, "highest_NQR_line_MHz": 3.16}, "O2": {"Vzz_1e21_V_per_m2": 17.1, "asymmetry": 0.06, "isotope": "17O", "quadrupole_coupling_size_MHz": 10.6, "highest_NQR_line_MHz": 3.17}, "O3": {"Vzz_1e21_V_per_m2": 17.2, "asymmetry": 0.06, "isotope": "17O", "quadrupole_coupling_size_MHz": 10.6, "highest_NQR_line_MHz": 3.18}, "O4": {"Vzz_1e21_V_per_m2": -13.7, "asymmetry": 0.86, "isotope": "17O", "quadrupole_coupling_size_MHz": 8.51, "highest_NQR_line_MHz": 2.3}, "O5": {"Vzz_1e21_V_per_m2": 17.4, "asymmetry": 0.08, "isotope": "17O", "quadrupole_coupling_size_MHz": 10.8, "highest_NQR_line_MHz": 3.23}}}, "ground_state": {"method": "r²SCAN", "program": "dft", "energy_above_hull_meV_per_atom": 2, "magnetic_order": "none"}, "notes_on_the_results": {"notes": ["Where the asymmetry is near 1, Vzz's sign and axis say little."]}, "run_times": {"this_property": ["r²SCAN single point with electric field gradients (20 atoms, 200 k-points): 10 s on 16 vCPUs (AMD EPYC)."]}}